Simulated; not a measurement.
{"film": "amorphous InGaZnO₄ of low density (4.75 g/cm³)", "defect": "one added H", "method": "Plane-wave PAW DFT in VASP 6.6.1, with the potentials In_d, Ga_d_GW, Zn, O and H, at 450 eV, in a periodic amorphous cell of about 72 metal atoms, made self-consistent at the one k-point (¼, ¼, ¼). Each run begins with a rough one in PBEsol, which in a charged cell gives a BRMIX warning, as it starts from neutral atoms. Every run is a single point at a structure that r²SCAN relaxed in our DFT code, in a cell that a learned potential had quenched. A defect's structure is a minimum from a search about one site. It needn't be the lowest there, nor its charge the stable one. The cell has one defect for about 100 O, and a uniform background cancels any charge. Its O are matched to the perfect film's by the least movement, which also names any vacant site, and a distance from the defect is from the nearest of that site and its H. The O K edge is the absorption of X-rays by one O's 1s electron, in the dipole approximation, as the mean of three polarisations. The cell is made self-consistent, without spin, with a whole 1s electron or half of one taken from that O and from the cell, in the meta-GGA r²SCAN or LAK. With that density held, the empty levels are found at four special k-points. A line's energy is its level, plus the cost in total energy of the whole hole in the same functional, plus one constant for each method, which puts crystalline ZnO's highest peak at 537.6 eV, the median of seven published spectra, which span 1.1 eV. Lines are Gaussians, 1 eV wide at half height, and there are no vibrations or excitations of a second electron. Everything is for 528 to 548 eV. The edge is where the cross-section first reaches 0.25 Mb, the mean energy is weighted by it, and a peak is a maximum that stands out by 3% of the highest. An initial-state shift is the depth of r²SCAN's 1s level with no hole, less the mean in the perfect cell. For that, the levels of the half of the atoms that lie furthest from the defect are aligned with the perfect cell's. The O is the hydroxyl's, or at a vacancy the one within 4 Å whose level the vacancy changes most, up or down. It's compared with the O at the same site of the perfect film. A film's spectrum would be the mean over all its O. The initial-state shifts aren't corrected for the charged defect's periodic images or background. In, Ga and Zn count as bonded to O within 2.65, 2.35 and 2.5 Å, and to H within 2.45, 2.2 and 2.25, and H to O within 1.3. Sites with no such form, which can be most of them, give no value. Two sites that lead to one form count once, and a quantity is over those that have it in all its methods.", "film's_making": "The film is modelled by 8 cubic, periodic and stoichiometric cells of 168 atoms, with no surface and no hydrogen of their own. A learned potential cooled each from a melt, at 10 K/ps from 1,900 to 700 K, in a swollen box that it then released, which left it less dense, with wider voids. r²SCAN relaxed the cells to zero pressure, though a cube keeps a shear stress of about 1 GPa, and aged them: it put a vacancy (neutral, and +2) or a proton at each O, or a hydride beside each metal atom, relaxed, undid that and relaxed again, and kept any form that was over 0.04 eV lower with no O–O or metal–metal bond. A wider search can still find lower ones. A sputtered or ALD film isn't made so, and its structure may differ.", "known_errors": "At three sites in r²SCAN with a whole hole, a 3×3×3 mesh in place of the four k-points changed the cross-section by 1% on average, and moved the edge and peaks by at most 0.1 eV, though a faint peak can come or go. No larger cell was tried, and no second code has repeated a spectrum.", "lab_check": "Six measured peaks of crystalline β-Ga₂O₃, In₂O₃ and Mg(OH)₂ were compared with our nearest ones. On the scale that we had fixed beforehand, from the highest peaks of ZnO and MgO, r²SCAN's with a whole hole were 1.0 eV off on average, or 30% of the peaks' spacing, which misses our bar of 15%. That matched different peaks of MgO, so after seeing the spectra we set the scale here on ZnO alone. On it the miss is 0.5 eV (15%) with a whole hole in either functional, which is no fresh test. Half a hole does as well on the oxides, but gives no separate first peak in the hydroxide. The heights weren't checked, and we found no measured spectrum of a film like these or of a defect.", "summary_of": "O K edges", "density_g/cm³": 4.75, "cells": 8, "the change from the perfect film in the edge of a hydroxyl's O at charge +1, in eV": {"values": 33, "how_many_of_those_are_of_a_form_that": {"leaves a lasting rearrangement of the film": 12, "lies over another that a wider search found at its site": 4, "relaxes to another structure in HSE06": 1}, "mean": {"r²SCAN, whole hole": 1.94, "r²SCAN, half a hole": 2.19, "LAK, whole hole": 1.97}, "standard_deviation": {"r²SCAN, whole hole": 0.42, "r²SCAN, half a hole": 0.44, "LAK, whole hole": 0.42}, "least": {"r²SCAN, whole hole": 1.1, "r²SCAN, half a hole": 1.38, "LAK, whole hole": 0.97}, "most": {"r²SCAN, whole hole": 2.6, "r²SCAN, half a hole": 3.21, "LAK, whole hole": 2.63}, "mean_by_the_atom's_neighbours,_or_for_a_hydroxyl's_H_by_its_O's": {"GaZn (4 values)": {"r²SCAN, whole hole": 1.65, "r²SCAN, half a hole": 1.95, "LAK, whole hole": 1.7}, "In2 (4 values)": {"r²SCAN, whole hole": 1.85, "r²SCAN, half a hole": 2.11, "LAK, whole hole": 1.89}, "In2Ga (3 values)": {"r²SCAN, whole hole": 1.8, "r²SCAN, half a hole": 1.92, "LAK, whole hole": 1.89}, "In2Zn (3 values)": {"r²SCAN, whole hole": 2.2, "r²SCAN, half a hole": 2.37, "LAK, whole hole": 2.14}, "In3 (3 values)": {"r²SCAN, whole hole": 2.21, "r²SCAN, half a hole": 2.3, "LAK, whole hole": 2.3}, "InGa (3 values)": {"r²SCAN, whole hole": 1.88, "r²SCAN, half a hole": 2.22, "LAK, whole hole": 1.83}, "InGaZn (4 values)": {"r²SCAN, whole hole": 2.0, "r²SCAN, half a hole": 2.33, "LAK, whole hole": 2.01}, "InZn2 (7 values)": {"r²SCAN, whole hole": 1.94, "r²SCAN, half a hole": 2.19, "LAK, whole hole": 1.98}}}, "the change from the perfect film in the mean energy of a hydroxyl's O at charge +1, in eV": {"values": 33, "how_many_of_those_are_of_a_form_that": {"leaves a lasting rearrangement of the film": 12, "lies over another that a wider search found at its site": 4, "relaxes to another structure in HSE06": 1}, "mean": {"r²SCAN, whole hole": 0.88, "r²SCAN, half a hole": 1.39, "LAK, whole hole": 0.9}, "standard_deviation": {"r²SCAN, whole hole": 0.22, "r²SCAN, half a hole": 0.23, "LAK, whole hole": 0.22}, "least": {"r²SCAN, whole hole": 0.52, "r²SCAN, half a hole": 1.0, "LAK, whole hole": 0.49}, "most": {"r²SCAN, whole hole": 1.36, "r²SCAN, half a hole": 2.06, "LAK, whole hole": 1.36}, "mean_by_the_atom's_neighbours,_or_for_a_hydroxyl's_H_by_its_O's": {"GaZn (4 values)": {"r²SCAN, whole hole": 0.83, "r²SCAN, half a hole": 1.3, "LAK, whole hole": 0.86}, "In2 (4 values)": {"r²SCAN, whole hole": 0.89, "r²SCAN, half a hole": 1.53, "LAK, whole hole": 0.92}, "In2Ga (3 values)": {"r²SCAN, whole hole": 1.09, "r²SCAN, half a hole": 1.48, "LAK, whole hole": 1.12}, "In2Zn (3 values)": {"r²SCAN, whole hole": 0.72, "r²SCAN, half a hole": 1.31, "LAK, whole hole": 0.73}, "In3 (3 values)": {"r²SCAN, whole hole": 0.99, "r²SCAN, half a hole": 1.51, "LAK, whole hole": 1.02}, "InGa (3 values)": {"r²SCAN, whole hole": 0.92, "r²SCAN, half a hole": 1.44, "LAK, whole hole": 0.92}, "InGaZn (4 values)": {"r²SCAN, whole hole": 0.77, "r²SCAN, half a hole": 1.26, "LAK, whole hole": 0.79}, "InZn2 (7 values)": {"r²SCAN, whole hole": 0.84, "r²SCAN, half a hole": 1.34, "LAK, whole hole": 0.86}}}, "the edge of a hydroxyl's O at charge +1, in eV": {"values": 33, "how_many_of_those_are_of_a_form_that": {"leaves a lasting rearrangement of the film": 12, "lies over another that a wider search found at its site": 4, "relaxes to another structure in HSE06": 1}, "mean": {"r²SCAN, whole hole": 533.41, "r²SCAN, half a hole": 533.64, "LAK, whole hole": 533.35}, "standard_deviation": {"r²SCAN, whole hole": 0.4, "r²SCAN, half a hole": 0.54, "LAK, whole hole": 0.43}, "least": {"r²SCAN, whole hole": 532.27, "r²SCAN, half a hole": 532.46, "LAK, whole hole": 532.19}, "most": {"r²SCAN, whole hole": 534.17, "r²SCAN, half a hole": 535.02, "LAK, whole hole": 534.16}, "mean_by_the_atom's_neighbours,_or_for_a_hydroxyl's_H_by_its_O's": {"GaZn (4 values)": {"r²SCAN, whole hole": 533.57, "r²SCAN, half a hole": 534.0, "LAK, whole hole": 533.47}, "In2 (4 values)": {"r²SCAN, whole hole": 532.83, "r²SCAN, half a hole": 533.03, "LAK, whole hole": 532.74}, "In2Ga (3 values)": {"r²SCAN, whole hole": 533.62, "r²SCAN, half a hole": 533.69, "LAK, whole hole": 533.66}, "In2Zn (3 values)": {"r²SCAN, whole hole": 533.14, "r²SCAN, half a hole": 533.25, "LAK, whole hole": 532.99}, "In3 (3 values)": {"r²SCAN, whole hole": 533.39, "r²SCAN, half a hole": 533.33, "LAK, whole hole": 533.44}, "InGa (3 values)": {"r²SCAN, whole hole": 533.71, "r²SCAN, half a hole": 534.11, "LAK, whole hole": 533.58}, "InGaZn (4 values)": {"r²SCAN, whole hole": 533.46, "r²SCAN, half a hole": 533.82, "LAK, whole hole": 533.37}, "InZn2 (7 values)": {"r²SCAN, whole hole": 533.36, "r²SCAN, half a hole": 533.51, "LAK, whole hole": 533.32}}}, "the mean energy of a hydroxyl's O at charge +1, in eV": {"values": 33, "how_many_of_those_are_of_a_form_that": {"leaves a lasting rearrangement of the film": 12, "lies over another that a wider search found at its site": 4, "relaxes to another structure in HSE06": 1}, "mean": {"r²SCAN, whole hole": 539.23, "r²SCAN, half a hole": 540.0, "LAK, whole hole": 539.2}, "standard_deviation": {"r²SCAN, whole hole": 0.27, "r²SCAN, half a hole": 0.31, "LAK, whole hole": 0.29}, "least": {"r²SCAN, whole hole": 538.65, "r²SCAN, half a hole": 539.36, "LAK, whole hole": 538.58}, "most": {"r²SCAN, whole hole": 539.72, "r²SCAN, half a hole": 540.66, "LAK, whole hole": 539.73}, "mean_by_the_atom's_neighbours,_or_for_a_hydroxyl's_H_by_its_O's": {"GaZn (4 values)": {"r²SCAN, whole hole": 539.31, "r²SCAN, half a hole": 540.16, "LAK, whole hole": 539.25}, "In2 (4 values)": {"r²SCAN, whole hole": 539.05, "r²SCAN, half a hole": 539.77, "LAK, whole hole": 539.0}, "In2Ga (3 values)": {"r²SCAN, whole hole": 539.55, "r²SCAN, half a hole": 540.3, "LAK, whole hole": 539.57}, "In2Zn (3 values)": {"r²SCAN, whole hole": 538.86, "r²SCAN, half a hole": 539.59, "LAK, whole hole": 538.81}, "In3 (3 values)": {"r²SCAN, whole hole": 539.13, "r²SCAN, half a hole": 539.83, "LAK, whole hole": 539.13}, "InGa (3 values)": {"r²SCAN, whole hole": 539.35, "r²SCAN, half a hole": 540.21, "LAK, whole hole": 539.29}, "InGaZn (4 values)": {"r²SCAN, whole hole": 539.18, "r²SCAN, half a hole": 539.95, "LAK, whole hole": 539.13}, "InZn2 (7 values)": {"r²SCAN, whole hole": 539.27, "r²SCAN, half a hole": 539.99, "LAK, whole hole": 539.24}}}}